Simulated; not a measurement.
{"material": "amorphous SiO₂/largely crystalline HfO₂ with an oxide layer of 75% Mg and 25% La", "family": "dipole layers between amorphous silica and largely crystalline hafnia", "design": {"dopant": "La", "codopant": "Mg", "share": 75}, "added_cations_1e14_per_cm2": {"La": 1.81, "Mg": 5.44}, "method": "Learned potentials made this structure. NEP89 quenched the two films, and PET-MAD relaxed them, and then, with every mass set to 25 u, melted the middle of the stack at 5000 K, held it at 3200 K for 4.5 ps, cooled it to 1400 K in 9 ps and then to 100 K, and relaxed it. r²SCAN at 500 eV (PAW, Γ point, dipole correction) then relaxed it for up to 12 steps, towards 0.12 eV/Å. Atoms tagged 0 stayed where the potentials put them, and those tagged 2 moved as one body. The undoped stacks' and crystalline oxides' values were calculated beforehand in the DFT code, with the same PAW files. A threshold shift is the vacuum step of a blank, which is the same stack with a layer of HfO₂, less this stack's.", "check_against_measurements": "This method missed its check: for six elements, differences between mean shifts were 0.32 V off, where 0.25 was allowed and predicting no change gives 0.44. That supports a large change's direction, and not its size. The other quantities are unchecked.", "limits": "There is no silicon channel, gate metal or fixed charge, and the layer was put at the interface by hand. The potentials have no explicit long-range electrostatics. PET-MAD's energies favour large dipoles more than r²SCAN's do, so it probably exaggerates differences between layers. The slab's free faces can set its gap. The melt's height is fixed by an assumed volume for each oxide, which the added thickness mostly repeats.", "note": "This is one small glass. Its step scatters from glass to glass by 0.6 to 1.2 V, depending on the layer, so only the mean of many is a prediction. A state's shares are as the DFT code divides it among the atoms, and another division would give other shares.", "zero_of_the_shifts": "The blank only adds HfO₂ to HfO₂, which should shift nothing, yet its vacuum step lies 0.26 ± 0.05 V from that of the stack with no layer, for an unknown cause. So the zero of these shifts is unsure by about that much, and those from the blank were mostly more negative than the measured ones.", "threshold_shift_of_all_cells_V": {"mean": -0.414, "standard_error": 0.083, "cells": 127, "mean_from_the_stack_with_no_layer": -0.152}, "r2SCAN": {"vacuum_step_hafnia_less_silica_eV": -1.891, "slab_gap_eV": 3.751, "highest_filled_state_shares": {"O": 0.94, "Si": 0.01, "Hf": 0.01, "Mg": 0.02, "La": 0.02}, "lowest_empty_state_shares": {"O": 0.39, "Si": 0.0, "Hf": 0.61, "Mg": 0.0, "La": 0.0}, "threshold_shift_V": 0.214, "largest_force_left_eV_per_angstrom": 0.243, "dopants": {"La": {"effective_coordination_number": 4.89, "oxygen_bond_angstrom": 2.391, "share_of_its_oxygens_on_Si": 0.17, "share_of_its_oxygens_on_Hf": 0.67}, "Mg": {"effective_coordination_number": 3.91, "oxygen_bond_angstrom": 1.99, "share_of_its_oxygens_on_Si": 0.39, "share_of_its_oxygens_on_Hf": 0.56}}, "Si_O_Si_bridges": 46, "oxygens_on_one_Si": 5, "O_O_bonds": 0}, "structure_from_the_learned_potentials": {"cell_angstrom": [10.5, 10.5, 28.0], "elements": "O O O O Si O O Si Si Si O O Si O O O O Si Si O O O O O Si Si O Si O O O O O Si Si Si O Si Si Si Si O O O O O O Si O O O O O O O O O O Si Si Si O O Si O O Si O O O Si O O O Hf O O Hf O O O Hf O O Hf O Hf Hf O O O O Hf Hf Hf O O O Hf Hf O O O O O O O Hf Hf Hf Hf O O Hf Hf O O O O Hf O O Hf Hf O Hf O Hf O O O Hf O O O O O O Hf O O O O O Mg O Mg O Mg La La O O Mg O O O O O Mg Mg", "tags": "01001011111001110110111010011010100000000111001001101010000100000110111021211212122221222112111221122222221111111222111112112112121212122222121111111111111111111", "positions_angstrom": [[6.782, 2.084, 7.255], [9.727, 8.268, 10.595], [2.41, 1.189, 8.052], [6.141, 0.869, 5.015], [1.754, 6.167, 11.623], [6.708, 7.78, 6.283], [5.483, 7.305, 11.915], [10.477, 0.9, 11.258], [10.181, 5.146, 9.563], [6.504, 8.537, 11.672], [6.571, 3.223, 13.855], [4.824, 8.987, 5.136], [7.979, 6.825, 6.701], [5.267, 1.992, 11.988], [4.824, 6.16, 9.644], [1.042, 5.744, 10.244], [10.348, 5.186, 7.937], [2.403, 0.464, 9.49], [8.57, 7.561, 9.66], [9.706, 1.882, 7.657], [1.344, 1.188, 10.466], [10.096, 7.827, 13.445], [8.848, 6.0, 9.995], [5.014, 4.557, 7.452], [5.188, 0.823, 10.873], [10.426, 5.354, 6.321], [1.465, 5.712, 5.869], [9.14, 3.385, 11.81], [2.085, 9.405, 9.118], [2.702, 5.34, 8.147], [9.882, 3.788, 10.396], [10.083, 3.88, 5.765], [10.004, 2.07, 12.262], [9.359, 0.531, 8.492], [7.016, 2.098, 5.642], [4.957, 0.007, 5.743], [5.346, 5.989, 5.193], [6.513, 0.741, 8.112], [1.21, 9.049, 7.775], [5.143, 7.518, 5.803], [9.977, 2.309, 6.111], [7.208, 8.234, 10.244], [0.173, 10.076, 12.18], [8.974, 4.386, 13.075], [9.336, 6.486, 5.826], [7.905, 10.429, 8.13], [3.75, 0.49, 10.325], [2.366, 6.455, 7.02], [0.948, 1.643, 5.776], [5.606, 9.962, 11.739], [6.171, 1.066, 9.643], [7.331, 5.355, 6.891], [1.53, 7.773, 11.771], [8.602, 1.874, 5.302], [4.031, 3.705, 9.794], [1.222, 7.476, 7.565], [6.362, 3.542, 5.242], [3.753, 7.246, 6.666], [2.174, 0.802, 6.456], [4.864, 5.95, 11.244], [5.979, 4.816, 6.172], [10.334, 9.829, 8.05], [5.356, 10.391, 7.341], [4.13, 4.898, 8.768], [1.809, 9.721, 6.428], [3.347, 5.836, 11.903], [6.274, 3.26, 12.245], [3.577, 0.885, 5.635], [9.36, 0.74, 10.09], [7.492, 6.8, 17.39], [0.069, 8.478, 11.99], [8.545, 7.534, 8.021], [7.61, 5.593, 21.158], [9.332, 1.661, 19.311], [2.358, 6.712, 21.455], [4.164, 7.148, 17.313], [2.383, 2.162, 19.197], [9.36, 1.46, 21.456], [0.338, 1.603, 17.255], [7.608, 8.119, 20.966], [9.124, 5.96, 15.416], [4.108, 4.128, 22.555], [4.1, 2.872, 20.972], [5.859, 8.085, 22.918], [2.358, 1.463, 21.456], [2.147, 9.509, 18.634], [5.861, 6.711, 21.45], [4.108, 9.377, 22.553], [2.361, 5.278, 22.985], [0.545, 7.213, 17.148], [8.184, 4.09, 16.996], [0.606, 8.118, 20.969], [7.526, 8.273, 18.849], [5.129, 2.863, 15.288], [4.262, 3.007, 18.897], [5.862, 5.276, 22.979], [0.607, 2.869, 20.974], [5.859, 4.703, 15.891], [5.897, 0.401, 17.456], [5.86, 1.461, 21.455], [9.36, 2.833, 22.927], [2.356, 8.085, 22.924], [5.859, 0.025, 22.982], [2.36, 0.027, 22.983], [4.108, 0.346, 21.163], [7.608, 2.869, 20.971], [2.607, 6.307, 15.361], [9.4, 5.612, 17.531], [7.738, 3.036, 18.752], [0.467, 2.909, 18.807], [4.061, 8.513, 18.837], [3.458, 3.276, 14.52], [7.457, 9.532, 17.145], [0.609, 9.374, 22.554], [7.61, 9.373, 22.552], [9.36, 0.024, 22.983], [0.832, 4.557, 17.557], [3.737, 4.668, 17.904], [9.375, 4.223, 19.141], [9.231, 0.319, 17.403], [5.807, 6.995, 19.335], [7.61, 0.344, 21.165], [2.299, 5.964, 17.284], [5.678, 5.709, 17.612], [9.358, 8.082, 22.921], [0.599, 8.282, 18.901], [4.453, 2.046, 17.139], [7.611, 4.127, 22.551], [9.41, 9.448, 18.868], [9.358, 5.276, 22.981], [6.045, 4.216, 18.899], [0.61, 4.125, 22.558], [2.31, 6.953, 19.242], [5.858, 2.836, 22.923], [5.865, 1.675, 19.265], [0.61, 0.342, 21.164], [0.611, 5.591, 21.165], [2.358, 2.836, 22.928], [9.361, 6.71, 21.452], [4.1, 8.121, 20.969], [5.646, 8.406, 14.9], [4.108, 5.595, 21.164], [7.631, 1.585, 17.289], [5.865, 9.509, 19.097], [2.805, 4.971, 13.912], [9.881, 9.642, 15.955], [5.817, 10.04, 13.853], [7.618, 2.956, 11.418], [0.667, 8.342, 15.21], [2.389, 0.499, 16.608], [7.876, 8.127, 15.147], [1.181, 5.363, 12.904], [9.35, 6.921, 19.256], [7.84, 4.387, 14.985], [7.426, 8.87, 12.944], [4.258, 9.751, 17.198], [5.689, 0.858, 15.281], [2.33, 9.264, 15.292], [5.686, 4.724, 11.911], [10.029, 5.837, 13.693], [3.87, 8.087, 15.534]]}, "structure_after_r2SCAN": {"cell_angstrom": [10.5, 10.5, 28.0], "elements": "O O O O Si O O Si Si Si O O Si O O O O Si Si O O O O O Si Si O Si O O O O O Si Si Si O Si Si Si Si O O O O O O Si O O O O O O O O O O Si Si Si O O Si O O Si O O O Si O O O Hf O O Hf O O O Hf O O Hf O Hf Hf O O O O Hf Hf Hf O O O Hf Hf O O O O O O O Hf Hf Hf Hf O O Hf Hf O O O O Hf O O Hf Hf O Hf O Hf O O O Hf O O O O O O Hf O O O O O Mg O Mg O Mg La La O O Mg O O O O O Mg Mg", "tags": "01001011111001110110111010011010100000000111001001101010000100000110111021211212122221222112111221122222221111111222111112112112121212122222121111111111111111111", "positions_angstrom": [[6.782, 2.084, 7.255], [9.683, 8.278, 10.509], [2.41, 1.189, 8.052], [6.141, 0.869, 5.015], [1.714, 6.14, 11.551], [6.708, 7.78, 6.283], [5.531, 6.913, 11.831], [10.421, 0.865, 11.245], [10.153, 5.127, 9.54], [6.332, 8.26, 11.535], [6.65, 2.936, 13.786], [4.824, 8.987, 5.136], [7.979, 6.825, 6.701], [5.374, 1.651, 12.045], [4.851, 6.183, 9.545], [1.014, 5.752, 10.161], [10.348, 5.186, 7.937], [2.342, 0.463, 9.483], [8.525, 7.518, 9.637], [9.706, 1.882, 7.657], [1.26, 1.184, 10.425], [9.959, 7.755, 13.282], [8.821, 5.965, 10.0], [5.014, 4.557, 7.452], [5.143, 0.606, 10.824], [10.426, 5.354, 6.321], [1.465, 5.712, 5.869], [9.079, 3.319, 11.691], [2.084, 9.399, 9.122], [2.702, 5.34, 8.147], [9.866, 3.737, 10.319], [10.083, 3.88, 5.765], [9.955, 2.044, 12.24], [9.359, 0.531, 8.492], [7.016, 2.098, 5.642], [4.957, 0.007, 5.743], [5.346, 5.989, 5.193], [6.513, 0.741, 8.112], [1.21, 9.049, 7.775], [5.143, 7.518, 5.803], [9.977, 2.309, 6.111], [7.121, 8.126, 10.132], [0.145, 10.038, 12.145], [8.838, 4.348, 12.906], [9.336, 6.486, 5.826], [7.905, 10.429, 8.13], [3.66, 0.635, 10.325], [2.366, 6.455, 7.02], [0.948, 1.643, 5.776], [5.316, 9.618, 11.506], [6.126, 0.992, 9.638], [7.331, 5.355, 6.891], [1.488, 7.747, 11.722], [8.602, 1.874, 5.302], [4.104, 4.002, 10.078], [1.222, 7.476, 7.565], [6.362, 3.542, 5.242], [3.753, 7.246, 6.666], [2.174, 0.802, 6.456], [4.772, 5.543, 11.079], [5.979, 4.816, 6.172], [10.334, 9.829, 8.05], [5.356, 10.391, 7.341], [4.13, 4.898, 8.768], [1.809, 9.721, 6.428], [3.282, 5.766, 11.844], [6.297, 3.018, 12.2], [3.577, 0.885, 5.635], [9.3, 0.72, 10.089], [7.283, 6.733, 17.08], [0.021, 8.447, 11.896], [8.545, 7.534, 8.021], [7.404, 5.532, 20.818], [9.137, 1.59, 18.968], [2.152, 6.651, 21.114], [3.958, 7.106, 16.993], [2.183, 2.106, 18.87], [9.154, 1.4, 21.116], [0.165, 1.549, 16.919], [7.402, 8.058, 20.626], [8.956, 5.895, 15.181], [3.902, 4.068, 22.214], [3.894, 2.811, 20.631], [5.652, 8.024, 22.577], [2.152, 1.402, 21.116], [1.91, 9.456, 18.312], [5.654, 6.65, 21.109], [3.901, 9.317, 22.212], [2.155, 5.217, 22.644], [0.362, 7.147, 16.823], [7.966, 4.047, 16.717], [0.399, 8.058, 20.628], [7.318, 8.205, 18.521], [4.992, 2.736, 15.022], [4.062, 2.945, 18.57], [5.655, 5.216, 22.638], [0.4, 2.808, 20.633], [5.617, 4.638, 15.568], [5.697, 0.31, 17.152], [5.653, 1.4, 21.114], [9.153, 2.772, 22.586], [2.15, 8.024, 22.584], [5.652, -0.036, 22.641], [2.153, -0.034, 22.642], [3.902, 0.285, 20.822], [7.402, 2.808, 20.63], [2.478, 6.15, 15.081], [9.218, 5.542, 17.256], [7.53, 2.971, 18.428], [0.282, 2.838, 18.463], [3.823, 8.468, 18.503], [3.31, 3.048, 14.243], [7.289, 9.477, 16.837], [0.402, 9.313, 22.213], [7.403, 9.312, 22.211], [9.153, -0.037, 22.642], [0.636, 4.491, 17.245], [3.525, 4.616, 17.626], [9.18, 4.145, 18.84], [9.041, 0.279, 17.107], [5.605, 6.916, 19.01], [7.403, 0.283, 20.824], [2.105, 5.896, 16.99], [5.466, 5.647, 17.29], [9.152, 8.021, 22.58], [0.389, 8.239, 18.568], [4.261, 1.993, 16.823], [7.404, 4.066, 22.211], [9.205, 9.389, 18.564], [9.152, 5.215, 22.64], [5.838, 4.143, 18.56], [0.403, 4.065, 22.217], [2.104, 6.9, 18.919], [5.652, 2.776, 22.582], [5.661, 1.604, 18.946], [0.403, 0.282, 20.823], [0.405, 5.53, 20.824], [2.151, 2.775, 22.588], [9.155, 6.649, 21.111], [3.894, 8.06, 20.628], [5.477, 8.315, 14.673], [3.902, 5.534, 20.823], [7.424, 1.537, 16.958], [5.667, 9.421, 18.77], [2.724, 4.79, 13.672], [9.777, 9.608, 15.712], [5.624, 9.933, 13.6], [7.586, 2.827, 11.261], [0.504, 8.27, 14.996], [2.199, 0.471, 16.137], [7.709, 8.042, 14.887], [1.067, 5.279, 12.752], [9.15, 6.855, 18.932], [7.705, 4.314, 14.745], [7.26, 8.816, 12.741], [4.002, 9.768, 16.955], [5.465, 0.716, 15.037], [2.194, 9.142, 14.954], [5.602, 4.453, 12.021], [9.918, 5.775, 13.508], [3.678, 7.885, 15.13]]}, "run_times": ["melt and quench of 2 cells with the learned potential PET-MAD, 64 runs (161 atoms): 1,964 to 5,217 s each on 4 vCPUs (AMD EPYC, Intel Xeon).", "r²SCAN relaxation, 127 runs (161 atoms): 102 to 968 s each on 16 vCPUs (AMD EPYC, Intel Xeon).", "HSE06 single point, 4 runs (161 atoms): 380 to 702 s each on 16 vCPUs (AMD EPYC, Intel Xeon)."]}